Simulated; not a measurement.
{"formula": "Sc5Te8", "space_group": "C2/m", "property": "orbital make-up of the electronic states", "method": {"name": "r²SCAN+rVV10, with Löwdin's projections of the states", "program": "our DFT code", "known_error": "In our tests on 61 crystals, our DFT code and VASP agreed within 0.05 eV on a centre and 1 point on a share nine times in ten, but another choice of orbitals often changes a share by 10 to 60% of itself, and typically moves a centre by 0.1 eV, or by 0.3 for an early metal's d and 0.7 for a metal's p."}, "notes": ["Our DFT code projects the states on free atoms' orbitals, made orthogonal by Löwdin's method, and our own script averages over energy, so counts and shares are approximate.", "A shell's centre is the mean energy of the middle 80% of its filled states, over all its element's atoms, and its marks are the means around their 10% and 90% points. Its count includes its share of the bonds, so a formally empty shell has one too.", "Energies are from the Fermi level, and states are counted down to −17 eV. A shell may have gaps between its marks, so its centre is a mean and needn't be a level. Weight in a distant band can pull a mark far out, and the centre too.", "Densities of states are of both spins, and are converged to about 5%, except beside narrow peaks and in dips. Those at the Fermi level are averaged over about 0.1 eV, so beside a steep edge they take in its tail.", "The rest of the states lies in shells that aren't named, such as most elements' outer s, or in no orbital, as between the atoms. Most metals' empty p shells aren't projected on, so their neighbours' counts and shares take in part of that weight.", "The d shell of Sc is wide enough to take in part of the neighbours' states, so its weight in the filled states and at the Fermi level can be too high.", "These states are calculated without spin–orbit coupling, which would split Te 5p."], "structure": {"cell": {"a": 13.541, "b": 8.198, "c": 9.709, "beta": 133.4}, "sites": [["Sc", "2a", 0, 0, 0], ["Sc", "4h", 0, 0.263, 0.5], ["Sc", "4i", 0.2637, 0, 0.0094], ["Te", "4i", 0.0344, 0, 0.3295], ["Te", "4i", 0.4525, 0, 0.6658], ["Te", "8j", 0.2073, 0.2479, 0.1699]], "relaxed_in": "r²SCAN+rVV10", "starting_structure": "a calculated one from the Alexandria database"}, "values": {"filled_shells": {"Sc 3d": {"electrons_per_atom": 1.7, "centre_eV": null, "lower_mark_eV": null, "upper_mark_eV": -0.7}, "Te 5s": {"electrons_per_atom": 1.8, "centre_eV": -10.45, "lower_mark_eV": -11.1, "upper_mark_eV": -9.1}, "Te 5p": {"electrons_per_atom": 4.6, "centre_eV": -2.0, "lower_mark_eV": -3.6, "upper_mark_eV": -0.7}}, "states_at_the_fermi_level_per_eV_per_atom": 0.28, "mean_states_per_eV_per_atom_in_ranges_from_the_fermi_level": {"−1.5 to 0 eV": 0.94, "−0.3 to 0 eV": 0.38, "0 to 0.3 eV": 0.2, "0 to 1.5 eV": 0.17}, "shares_at_the_fermi_level_percent": {"Te 5p": 82, "Sc 3d": 15, "Te 5s": 1, "the rest": 2}, "states_at_the_fermi_level_per_eV_per_atom_of_its_element": {"Sc 3d": 0.11, "Te 5s": 0.004, "Te 5p": 0.38}}, "ground_state": {"method": "r²SCAN+rVV10", "program": "our DFT code", "energy_above_hull_meV_per_atom": 29, "magnetic_order": "none"}, "notes_on_the_results": {"notes": ["Part of Sc 3d lies far down, among the s bands, which pull its lower mark down to −6.6 eV, and can pull its centre too, which comes out at −1.92 eV, so neither is given as a value.", "Within 1.5 eV of the Fermi level the density of states, per eV and atom and averaged over about 0.1 eV, is highest (1.59) at −1.15 eV. It stays above half of that from −2.33 to −0.68 eV. Unaveraged, it is under 0.002, as in a gap or a very light band, from about +0.63 to +0.93 eV."]}, "run_times": {"this_property": ["Our DFT code, r²SCAN+rVV10 single point with density of states (13 atoms, 6×6×6 k-mesh, 11×11×11 k-mesh for the density of states): 91 s on 16 vCPUs (AMD EPYC)."]}}